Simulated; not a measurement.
{"formula": "Sc2NiSe", "space_group": "Cmcm", "property": "optical response and colour of a metal", "method": {"name": "r²SCAN", "program": "dft", "known_error": "In our tests on 21 metals, its reflectance near 633 nm missed the measured one by 4 percentage points in the median, but by 19 to 28 in copper, TiN and AuAl₂, and in an earlier test by 38 in VN."}, "notes": ["The spectrum is that of independent particles, without local fields or spin–orbit coupling. The free electrons' damping isn't calculated, but taken as 0.1 eV. The transitions between bands are smeared by 0.1 eV, and their lifetimes, which would smooth peaks and dips, are left out.", "A reflectance is a flat surface's at normal incidence, and the colour is that of its mirror reflection in daylight. They and ε are means over polarisations. The film is free-standing and has that mean ε, and the sunlight is AM1.5G. The sphere is far smaller than the wavelength, and a value for a range is a mean over photon energy.", "The lowest plasmon is taken as the first energy at which ε₁ rises through zero with an ε₂ under 2, or under 5 if that zero is sharp. The strongest peak of energy loss can lie far higher. Over 8 eV ε₁ often grazes zero, so the plasmon can be many eV wide, and another zero could have counted. Its energy hasn't been tested against measurement."], "values": {"unscreened_plasma_energy_of_free_electrons_eV": 2.85, "least_unscreened_plasma_energy_over_polarisations_eV": 1.41, "polarisation_of_plasmon_and_onset": "along a", "lowest_plasmon_eV": 16.06, "interband_onset_eV": null, "reflectance_percent": {"450 nm": 37, "550 nm": 39, "633 nm": 40, "650 nm": 40}, "permittivity_at_633_nm": {"ε1": 3.5, "ε2": 11}, "interband_ε2": {"0.5 eV": 49, "0.75 eV": 20, "1 eV": 17, "1.25 eV": 13, "1.5 eV": 14, "2 eV": 11, "3 eV": 9.4, "5 eV": 7.1}, "colour_CIELAB": {"L*": 68, "a*": 1, "b*": 2, "C*": 2}, "sunlight_absorbed_by_an_opaque_piece_percent": 54, "daylight_through_a_10_nm_film_percent": 38, "width_of_hyperbolic_range_eV": 0.0, "absorption_of_a_small_sphere_in_water_um2_per_um3": {"400 to 700 nm": 18, "700 to 1350 nm": 8.8}, "mean_interband_ε2_from_800_to_2500_nm": 20}, "structure": {"cell": {"a": 3.668, "b": 20.467, "c": 3.956}, "sites": [["Sc", "4c", 0, 0.059, 0.25], ["Sc", "4c", 0, 0.3348, 0.25], ["Ni", "4c", 0, 0.4629, 0.25], ["Se", "4c", 0, 0.1923, 0.25]], "relaxed_in": "r²SCAN", "starting_structure": "a calculated one from the Alexandria database"}, "ground_state": {"method": "r²SCAN", "program": "dft", "energy_above_hull_meV_per_atom": 40, "magnetic_order": "none"}, "notes_on_the_results": {"notes": ["The free electrons' plasma energy is 2.85 eV (3.7 along a, 1.4 along b and 3.0 along c). The plasmon is given for light polarised along a, where the crystal conducts best. That polarisation's ε₁ first rises through zero at 1.76 eV, but with an ε₂ of 9.4 that is too damped to count as a plasmon. The lowest zero that is sharp, or has little loss, is the plasmon at 16.06 eV.", "Up to 8 eV, the mean ε₂ of the transitions between bands has a local peak of 11 at 3.6 eV. For light polarised along a, the ε₂ of the transitions between bands is already over 1 at 0.3 eV, the lowest energy that is looked at, so no onset is given. A clear window, in which it stays under 1 just above the plasmon, is looked for only where the plasmon lies under 5 eV.", "At 633 nm, depending on the polarisation, it reflects 38% along a, 44% along b and 37% along c, a contrast of 6 points by the unrounded values.", "The absorption of a small sphere of it in water has no strong, clear peak between 0.5 and 5 eV, but rises to 57 μm² per μm³ by 5 eV. The sphere's plasmon needs ε₁ near −3.5 and a small ε₂.", "From 3.65 eV to 5.68 eV, ε₁ is negative for one polarisation and positive for another, and that is the widest of several such stretches. But to count as hyperbolic it has to be larger in size than ε₂ in both, and no such range is 0.05 eV wide. Within that stretch it comes nearest at 4.40 eV, where ε is 1.7 + 8.6i along a, −2.1 + 8.0i along b and 2.3 + 8.1i along c."]}, "run_times": {"this_property": ["r²SCAN single point with independent-particle optics (8 atoms, 480 k-points, 240-point k-mesh for the optics, 132 bands, k·p interpolation between the k-points): 2.8 min on 4 vCPUs (Intel Xeon)."]}}